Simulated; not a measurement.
{"formula": "Ba3Ta2N5F2", "space_group": "I4/mmm", "property": "optical response and colour of a metal", "method": {"name": "r²SCAN", "program": "dft", "known_error": "In our tests on 21 metals, its reflectance near 633 nm missed the measured one by 4 percentage points in the median, but by 19 to 28 in copper, TiN and AuAl₂, and in an earlier test by 38 in VN."}, "notes": ["The spectrum is that of independent particles, without local fields or spin–orbit coupling. The free electrons' damping isn't calculated, but taken as 0.1 eV. The transitions between bands are smeared by 0.1 eV, and their lifetimes, which would smooth peaks and dips, are left out.", "A reflectance is a flat surface's at normal incidence, and the colour is that of its mirror reflection in daylight. They and ε are means over polarisations. The film is free-standing and has that mean ε, and the sunlight is AM1.5G. The sphere is far smaller than the wavelength, and a value for a range is a mean over photon energy. The dip is the lowest clear local minimum from 390 to 750 nm, and its place is only rough.", "These are the figures of the magnetic order that is given, and can change much with that order. The plasma energy and colour can be far off if the moments are false.", "The lowest plasmon is taken as the first energy at which ε₁ rises through zero with an ε₂ under 2, or under 5 if that zero is sharp. The strongest peak of energy loss can lie far higher. Over 8 eV ε₁ often grazes zero, so the plasmon can be many eV wide, and another zero could have counted. Its energy hasn't been tested against measurement."], "caution": "The crystal's structure or ground state is in some doubt; see the notes after the results.", "values": {"unscreened_plasma_energy_of_free_electrons_eV": 2.15, "least_unscreened_plasma_energy_over_polarisations_eV": 0.05, "polarisation_of_plasmon_and_onset": "across c", "lowest_plasmon_eV": 13.09, "interband_onset_eV": 0.88, "reflectance_percent": {"450 nm": 25, "550 nm": 26, "633 nm": 22, "650 nm": 22}, "permittivity_at_633_nm": {"ε1": 7.5, "ε2": 1.4}, "dip_in_reflectance": {"wavelength_nm": 410, "reflectance_percent": 21}, "interband_ε2": {"0.5 eV": 0.15, "0.75 eV": 0.12, "1 eV": 0.77, "1.25 eV": 0.23, "1.5 eV": 0.44, "2 eV": 1.5, "3 eV": 2.6, "5 eV": 4.5}, "colour_CIELAB": {"L*": 58, "a*": -6, "b*": 1, "C*": 6}, "sunlight_absorbed_by_an_opaque_piece_percent": 76, "daylight_through_a_10_nm_film_percent": 66, "width_of_hyperbolic_range_eV": 0.51, "absorption_of_a_small_sphere_in_water_um2_per_um3": {"400 to 700 nm": 6.9, "700 to 1350 nm": 2.3}, "mean_interband_ε2_from_800_to_2500_nm": 0.34}, "structure": {"cell": {"a": 4.037, "c": 23.846}, "sites": [["Ba", "2a", 0, 0, 0], ["Ba", "4e", 0, 0, 0.1786], ["Ta", "4e", 0, 0, 0.4181], ["N", "2b", 0, 0, 0.5], ["N", "8g", 0, 0.5, 0.0987], ["F", "4e", 0, 0, 0.2933]], "relaxed_in": "r²SCAN", "starting_structure": "a calculated one from the Alexandria database"}, "ground_state": {"method": "r²SCAN", "program": "dft", "energy_above_hull_meV_per_atom": 66, "magnetic_order": "ferromagnetic", "kind_of_order_is_decided_in_this_method": false}, "notes_on_the_results": {"notes": ["The free electrons' plasma energy is 2.15 eV (2.6 across c and 0.0 along c). The plasmon is given for light polarised across c, where the crystal conducts best. That polarisation's ε₁ first rises through zero at 0.91 eV, but with an ε₂ of 2.1 that is too damped to count as a plasmon. With such a loss a zero counts only if its width is under a fifth of its energy, and this one's width is 0.37 eV. The lowest zero that is sharp, or has little loss, is the plasmon at 13.09 eV.", "Up to 8 eV, the mean ε₂ of the transitions between bands has local peaks of 0.87 at 1.0 eV, 4.8 at 2.5 eV, 11 at 4.1 eV and 3.8 at 6.2 eV. For light polarised across c, the ε₂ of the transitions between bands first reaches 1 at 0.88 eV. A clear window, in which it stays under 1 just above the plasmon, is looked for only where the plasmon lies under 5 eV.", "At 633 nm, depending on the polarisation, it reflects 24% across c and 19% along c, a contrast of 4 points by the unrounded values.", "Between 0.5 and 5 eV, a small sphere of it in water absorbs with its most prominent peak at 0.76 eV, where its cross-section for each volume is 31 μm² per μm³ and ε is −3.5 + 1.8i for the polarisation that absorbs most. By 5 eV that cross-section has risen further, to 55. The sphere's plasmon needs ε₁ near −3.5 and a small ε₂.", "From 0.3 eV, the lowest energy that is looked at, to 0.81 eV the crystal is hyperbolic: ε₁ is negative for one polarisation and positive for another, and in both larger in size than ε₂. The loss matters least at 0.54 eV, where ε is −16 + 4.3i across c and 5.4 + 0.12i along c. Its upper end is set by the negative ε₁, and just beyond it ε is −1.7 + 1.8i across c.", "The remaining notes are on the crystal's structure and ground state.", "The magnetic order is undecided, since the lowest states are too close to rank with confidence. DFT often gives a metal weak moments that the real one lacks, so this one's may not be real."]}, "run_times": {"this_property": ["r²SCAN single point with independent-particle optics (12 atoms, 576 k-points, 132 bands, k·p interpolation between the k-points, spin-polarised): 42 s on 16 vCPUs (AMD EPYC)."]}}